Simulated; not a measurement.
{"formula": "Cu6I5Cl", "space_group": "P3m1", "property": "electric field gradients and quadrupole couplings", "method": {"name": "r²SCAN+rVV10", "program": "dft", "known_error": "In our tests on 74 crystals, 83 quadrupole couplings of various elements lay typically 10% from the measured ones, and within 25% four times in five, though small ones can be far off."}, "notes": ["The gradients are for atoms at rest. Vzz is the tensor's principal value of largest size. A coupling is the size of eQVzz/h, for the isotope's tabulated quadrupole moment Q (Stone, IAEA, INDC(NDS)-0833, 2021). A site's number counts its element's sites in the structure's order.", "Spin–orbit coupling is left out, which can move the gradients at and beside I. In our tests it moved some heavy elements' by next to nothing, and Bi's in Bi₂Se₃ by over half.", "The remaining notes are on the crystal's structure and ground state.", "r²SCAN binds monovalent Cu in halides too weakly against divalent Cu and the metal, by 0.3 to 0.5 eV for each Cu atom in our tests against measurement. So it makes the real CuCl, CuBr and CuI unstable, and halides with less Cu too stable.", "r²SCAN+rVV10 puts Cu's and Ag's filled d levels too high, so such a compound's gap is typically 1 to 2 eV too narrow, and can close.", "With spin–orbit coupling a gap in r²SCAN+rVV10 is usually too narrow, so it needn't be nearer the real one than the gap without."], "values": {"sites": {"Cu1": {"Vzz_1e21_V_per_m2": 0.22, "asymmetry": 0.0, "Vzz_axis": "along c (towards a neighbouring I)", "isotope": "63Cu", "quadrupole_coupling_size_MHz": 1.15, "highest_NQR_line_MHz": 0.575}, "Cu2": {"Vzz_1e21_V_per_m2": -0.28, "asymmetry": 0.0, "Vzz_axis": "along c (towards a neighbouring I)", "isotope": "63Cu", "quadrupole_coupling_size_MHz": 1.5, "highest_NQR_line_MHz": 0.75}, "Cu3": {"Vzz_1e21_V_per_m2": 0.2, "asymmetry": 0.0, "Vzz_axis": "along c (towards a neighbouring I)", "isotope": "63Cu", "quadrupole_coupling_size_MHz": 1.06, "highest_NQR_line_MHz": 0.531}, "Cu4": {"Vzz_1e21_V_per_m2": 0.4, "asymmetry": 0.0, "Vzz_axis": "along c (towards a neighbouring I)", "isotope": "63Cu", "quadrupole_coupling_size_MHz": 2.14, "highest_NQR_line_MHz": 1.07}, "Cu5": {"Vzz_1e21_V_per_m2": -0.78, "asymmetry": 0.0, "Vzz_axis": "along c (towards a neighbouring Cl)", "isotope": "63Cu", "quadrupole_coupling_size_MHz": 4.12, "highest_NQR_line_MHz": 2.06}, "Cu6": {"Vzz_1e21_V_per_m2": 0.37, "asymmetry": 0.0, "Vzz_axis": "along c (towards a neighbouring I)", "isotope": "63Cu", "quadrupole_coupling_size_MHz": 1.95, "highest_NQR_line_MHz": 0.974}, "I1": {"Vzz_1e21_V_per_m2": 22.1, "asymmetry": 0.0, "isotope": "127I", "quadrupole_coupling_size_MHz": 368, "highest_NQR_line_MHz": 111}, "I2": {"Vzz_1e21_V_per_m2": 19.5, "asymmetry": 0.0, "isotope": "127I", "quadrupole_coupling_size_MHz": 325, "highest_NQR_line_MHz": 97.5}, "I3": {"Vzz_1e21_V_per_m2": 21.5, "asymmetry": 0.0, "isotope": "127I", "quadrupole_coupling_size_MHz": 358, "highest_NQR_line_MHz": 107}, "I4": {"Vzz_1e21_V_per_m2": 21.6, "asymmetry": 0.0, "isotope": "127I", "quadrupole_coupling_size_MHz": 359, "highest_NQR_line_MHz": 108}, "I5": {"Vzz_1e21_V_per_m2": 21.5, "asymmetry": 0.0, "isotope": "127I", "quadrupole_coupling_size_MHz": 358, "highest_NQR_line_MHz": 108}, "Cl": {"Vzz_1e21_V_per_m2": 1.79, "asymmetry": 0.0, "isotope": "35Cl", "quadrupole_coupling_size_MHz": 3.54, "highest_NQR_line_MHz": 1.77}}}, "structure": {"cell": {"a": 4.057, "c": 21.023}, "sites": [["Cu", "1a", 0, 0, 0], ["Cu", "1a", 0, 0, 0.3116], ["Cu", "1a", 0, 0, 0.6562], ["Cu", "1b", "1/3", "2/3", 0.0625], ["Cu", "1b", "1/3", "2/3", 0.3778], ["Cu", "1c", "2/3", "1/3", 0.7187], ["I", "1a", 0, 0, 0.1225], ["I", "1a", 0, 0, 0.4348], ["I", "1a", 0, 0, 0.7786], ["I", "1b", "1/3", "2/3", 0.9398], ["I", "1c", "2/3", "1/3", 0.5959], ["Cl", "1b", "1/3", "2/3", 0.269]], "relaxed_in": "r²SCAN+rVV10", "starting_structure": "a calculated one, made by putting other elements into a structure from the Materials Project or the Crystallography Open Database and relaxing it with the learned potential PET-OMat"}, "ground_state": {"method": "r²SCAN+rVV10", "program": "dft", "energy_above_hull_meV_per_atom": 39, "magnetic_order": "none"}, "notes_on_the_results": {"notes": ["By Löwdin's projections, Cu4's d orbitals hold 9.89 electrons, and dxy + dx²−y² − (dxz + dyz)/2 − dz² is +0.04, with z along the axis of Vzz; Cu5's d orbitals hold 9.89 electrons, and dxy + dx²−y² − (dxz + dyz)/2 − dz² is +0.04, with z along the axis of Vzz; Cu6's d orbitals hold 9.89 electrons, and dxy + dx²−y² − (dxz + dyz)/2 − dz² is +0.04, with z along the axis of Vzz. These counts move charge from anions to cations, so they compare only between sites with like neighbours, and to about 0.03 electron. A positive imbalance makes Vzz more positive, but uneven p orbitals, which aren't counted, often outweigh it."]}, "run_times": {"this_property": ["r²SCAN+rVV10 single point with electric field gradients (12 atoms, 162 k-points): 77 s on 4 vCPUs (Intel Xeon).", "r²SCAN+rVV10 single point (12 atoms, 162 k-points): 2.0 min on 4 vCPUs (Intel Xeon).", "Together these used 13 vCPU-minutes."]}}